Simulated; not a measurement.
{"formula": "HfZr3Ru4", "space_group": "Pmmm", "property": "optical response and colour of a metal", "method": {"name": "r²SCAN", "program": "dft", "known_error": "In our tests on 21 metals, its reflectance near 633 nm missed the measured one by 4 percentage points in the median, but by 19 to 28 in copper, TiN and AuAl₂, and in an earlier test by 38 in VN."}, "notes": ["The spectrum is that of independent particles, without local fields or spin–orbit coupling. The free electrons' damping isn't calculated, but taken as 0.1 eV. The transitions between bands are smeared by 0.1 eV, and their lifetimes, which would smooth peaks and dips, are left out.", "A reflectance is a flat surface's at normal incidence, and the colour is that of its mirror reflection in daylight. They and ε are means over polarisations. The film is free-standing and has that mean ε, and the sunlight is AM1.5G. The sphere is far smaller than the wavelength, and a value for a range is a mean over photon energy. The dip is the lowest clear local minimum from 390 to 750 nm, and its place is only rough.", "The lowest plasmon is taken as the first energy at which ε₁ rises through zero with an ε₂ under 2, or under 5 if that zero is sharp. The strongest peak of energy loss can lie far higher. Over 8 eV ε₁ often grazes zero, so the plasmon can be many eV wide, and another zero could have counted. Its energy hasn't been tested against measurement."], "values": {"unscreened_plasma_energy_of_free_electrons_eV": 4.61, "least_unscreened_plasma_energy_over_polarisations_eV": 4.52, "polarisation_of_plasmon_and_onset": "none, as they are those of the mean ε", "lowest_plasmon_eV": 12.42, "interband_onset_eV": null, "reflectance_percent": {"450 nm": 48, "550 nm": 50, "633 nm": 53, "650 nm": 54}, "permittivity_at_633_nm": {"ε1": 5.3, "ε2": 24}, "dip_in_reflectance": {"wavelength_nm": 460, "reflectance_percent": 47}, "interband_ε2": {"0.5 eV": 23, "0.75 eV": 39, "1 eV": 27, "1.25 eV": 25, "1.5 eV": 24, "2 eV": 23, "3 eV": 19, "5 eV": 14}, "colour_CIELAB": {"L*": 76, "a*": 2, "b*": 2, "C*": 3}, "sunlight_absorbed_by_an_opaque_piece_percent": 46, "daylight_through_a_10_nm_film_percent": 22, "width_of_hyperbolic_range_eV": 0.0, "absorption_of_a_small_sphere_in_water_um2_per_um3": {"400 to 700 nm": 10, "700 to 1350 nm": 4.6}, "mean_interband_ε2_from_800_to_2500_nm": 29}, "structure": {"cell": {"a": 3.253, "b": 4.596, "c": 9.202}, "sites": [["Hf", "1a", 0, 0, 0], ["Zr", "1c", 0, 0, 0.5], ["Zr", "2r", 0, 0.5, 0.249], ["Ru", "1f", 0.5, 0.5, 0], ["Ru", "1h", 0.5, 0.5, 0.5], ["Ru", "2s", 0.5, 0, 0.2482]], "relaxed_in": "r²SCAN", "starting_structure": "a calculated one from the Alexandria database"}, "ground_state": {"method": "r²SCAN", "program": "dft", "energy_above_hull_meV_per_atom": 1, "magnetic_order": "none"}, "notes_on_the_results": {"notes": ["The free electrons' plasma energy is 4.61 eV (4.7 along a, 4.6 along b and 4.5 along c). The mean ε₁ first rises through zero at 0.97 eV, but with an ε₂ of 30 that is too damped to count as a plasmon. The lowest zero that is sharp, or has little loss, is the plasmon at 12.42 eV.", "Up to 8 eV, the mean ε₂ of the transitions between bands has local peaks of 41 at 0.7 eV and 24 at 3.8 eV. It is already over 1 at 0.3 eV, the lowest energy that is looked at, so no onset is given. A clear window, in which it stays under 1 just above the plasmon, is looked for only where the plasmon lies under 5 eV.", "The absorption of a small sphere of it in water has no strong, clear peak between 0.5 and 5 eV, but rises to 37 μm² per μm³ by 5 eV. The sphere's plasmon needs ε₁ near −3.5 and a small ε₂."]}, "run_times": {"this_property": ["r²SCAN single point with independent-particle optics (8 atoms, 420 k-points, 210-point k-mesh for the optics, 147 bands, k·p interpolation between the k-points): 3.9 min on 4 vCPUs (Intel Xeon)."]}}